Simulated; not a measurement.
{"formula": "HfFe2B2", "space_group": "I4/mmm", "property": "relaxed structure and formation energy", "method": {"name": "r²SCAN", "program": "dft", "known_error": "On magnetic metals in our tests, it missed measured formation enthalpies by 0.08 eV per atom and volumes by 2% on average. Its competing phases and elements may have used any of our builds. Put on one zero, their energies agreed within 0.13 meV per atom in nine of ten, but about one magnetic run in fifty ended in another state."}, "notes": ["A learned potential took the relaxation's first steps, and DFT finished it. No distortion of lower symmetry was looked for, except any that an order of spins or orbitals brings, so the crystal may be unstable against one.", "The values with spin–orbit coupling rest on a further run, with no atom moved and the spins started along c. All the others leave it out.", "The hull is built from a list of measured and predicted phases of these elements, in the same method. Most of those were relaxed by a learned potential and then loosely by DFT, which in a few left the potential's cell as it was.", "In our tests the cohesive energies of 22 transition metals missed by 0.4 eV per atom on average, and a compound carries its elements' errors in proportion.", "The states at the Fermi level are averaged over about 0.1 eV.", "The formation energy is relative to hcp Hf, ferromagnetic bcc Fe and α-rhombohedral B.", "Our list of phases has no other structure of this formula, so none was compared.", "r²SCAN puts the magnetic metals Cr, Fe and Co too low in energy beside many of their compounds, so one that has been made can seem unstable, most of all where that element is among its competing phases. In our tests, the formation energies of CoSb, Co₂P, Zr₂Co, HfCo₂, FeGe, FeSi and Cr₃Si lay about 0.1 to 0.2 eV per atom above measured ones, but those of Pt's alloys with Cr or Fe (CrPt₃, FePt, FePt₃ and Fe₃Pt) lay about as far below.", "r²SCAN can give a metal moments that are too large, or that the real one lacks, and can choose the wrong order."], "caution": "Some of these results are doubtful; see the notes after them.", "structure": {"cell": {"a": 3.369, "c": 9.214}, "sites": [["Hf", "2a", 0, 0, 0], ["Fe", "4d", 0, 0.5, 0.25], ["B", "4e", 0, 0, 0.4039]], "relaxed_in": "r²SCAN", "before_relaxation": {"source": "a calculated one, made by putting other elements into a structure from the Materials Project or the Crystallography Open Database and relaxing it with the learned potential PET-OMat", "space_group": "I4/mmm", "cell": {"a": 3.395, "c": 9.046}, "sites": [["Hf", "2a", 0, 0, 0], ["Fe", "4d", 0, 0.5, 0.25], ["B", "4e", 0, 0, 0.3984]]}}, "values": {"formation_energy_eV_per_atom": -0.566, "energy_above_hull_meV_per_atom": 76, "cohesive_energy_eV_per_atom": 6.18, "band_gap_eV": 0.0, "states_at_fermi_level_per_eV_per_atom": 0.29, "unenhanced_sommerfeld_coefficient_mJ_per_K2_per_mol_of_atoms": 0.67, "density_g_per_cm3": 9.9, "volume_Å3_per_atom": 10.46, "magnetic_order": "ferromagnetic", "kind_of_order_is_decided_in_this_method": false, "net_moment_μB_per_formula_unit": 3.95, "formation_energy_with_spin_orbit_eV_per_atom": -0.567, "band_gap_with_spin_orbit_eV": 0.0, "states_at_fermi_level_with_spin_orbit_per_eV_per_atom": 0.29, "dimensions_of_bonding": 3, "is_polar": false, "nearest_neighbours_Å": {"B–B": 1.77, "Fe–B": 2.2, "Hf–B": 2.54}, "neighbours": {"Hf": "8 B at 2.54 Å, 8 Fe at 2.85 Å and 4 Hf at 3.37 Å", "Fe": "4 B at 2.20 Å, 4 Fe at 2.38 Å and 4 Hf at 2.85 Å [FeB₄ tetrahedron, angles 100 to 115°]", "B": "1 B at 1.77 Å, 4 Fe at 2.20 Å and 4 Hf at 2.54 Å"}, "lowest_mixture_of_other_formulas": [{"formula": "HfB2", "space_group": "P6/mmm", "share_of_atoms": 0.6, "formation_energy_eV_per_atom": -1.07, "structure_is_from": "the Materials Project"}, {"formula": "Fe", "share_of_atoms": 0.4}], "energy_above_that_mixture_meV_per_atom": 76}, "notes_on_the_results": {"notes": ["The relaxed crystal is itself among the listed phases, one from Alexandria.", "The magnetic order is undecided, since the lowest states are too close to rank with confidence.", "Its electrons could fill whole bands, but these overlap the next by at least 1.38 eV."]}, "run_times": {"relaxation_and_ground_state": ["The learned potential PET-OMat, first guess at the structure, which DFT may not use (5 atoms): 12 s on 4 vCPUs (AMD EPYC).", "r²SCAN single point, 13 runs: from 8 s (5 atoms, 576 k-points, light settings) to 54 s (10 atoms, 864 k-points, spin-polarised) on 4 vCPUs (Intel Xeon), summing to 5.3 min.", "r²SCAN single point, 4 runs (spin-polarised, light settings): from 7 s (10 atoms, 288 k-points) to 11 s (20 atoms, 144 k-points) on 16 vCPUs (AMD EPYC), summing to 34 s.", "r²SCAN relaxation (5 atoms, 864 k-points, spin-polarised, 7 steps): 36 s on 4 vCPUs (Intel Xeon).", "r²SCAN relaxation, 2 runs (10 atoms, spin-polarised): 13 s (384 k-points, 6 steps) and 14 s (864 k-points, 5 steps) on 16 vCPUs (AMD EPYC).", "r²SCAN single point, 2 runs (5 atoms, spin-polarised, light settings): 35 s (576 k-points) and 39 s (512 k-points) on 4 vCPUs (Intel Xeon).", "r²SCAN relaxation (5 atoms, 800 k-points, spin-polarised, 9 steps): 5.5 min on 4 vCPUs (Intel Xeon).", "r²SCAN single point with band energies (5 atoms, 1,728 k-points, bands at 348 k-points, spin-polarised): 9 s on 16 vCPUs (AMD EPYC).", "r²SCAN single point with density of states (5 atoms, 432 k-points, 3,456-point k-mesh for the density of states, spin-polarised): 23 s on 4 vCPUs (Intel Xeon).", "r²SCAN+SOC single point with density of states (5 atoms, 432 k-points, 3,456-point k-mesh for the density of states): 10 s on 16 vCPUs (AMD EPYC).", "Together these used 74 vCPU-minutes."]}}